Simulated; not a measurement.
{"formula": "C15H10ClNO2", "space_group": "P-1", "property": "electric field gradients and quadrupole couplings", "method": {"name": "r²SCAN+rVV10", "program": "dft", "known_error": "In our tests on 74 crystals, 83 quadrupole couplings of various elements lay typically 10% from the measured ones, and within 25% four times in five, though small ones can be far off."}, "notes": ["The gradients are for atoms at rest. Vzz is the tensor's principal value of largest size. A coupling is the size of eQVzz/h, for the isotope's tabulated quadrupole moment Q (Stone, IAEA, INDC(NDS)-0833, 2021). A site's number counts its element's sites in the structure's order.", "Our tests had no ²H, and no ¹⁴N in a molecule. Where water or a CH₃, NH₃ or NH₄ group turns, a measured coupling is an average, and can be far smaller."], "caution": "The crystal's structure or ground state is in some doubt; see the notes after the results.", "values": {"sites": {"C1": {"Vzz_1e21_V_per_m2": 2.72, "asymmetry": 0.19}, "C2": {"Vzz_1e21_V_per_m2": 2.89, "asymmetry": 0.17}, "C3": {"Vzz_1e21_V_per_m2": 2.49, "asymmetry": 0.58}, "C4": {"Vzz_1e21_V_per_m2": 3.12, "asymmetry": 0.1}, "C5": {"Vzz_1e21_V_per_m2": 3.03, "asymmetry": 0.08}, "C6": {"Vzz_1e21_V_per_m2": -3.84, "asymmetry": 0.4}, "C7": {"Vzz_1e21_V_per_m2": 2.22, "asymmetry": 0.48}, "C8": {"Vzz_1e21_V_per_m2": 3.12, "asymmetry": 0.09}, "C9": {"Vzz_1e21_V_per_m2": 1.83, "asymmetry": 0.51}, "C10": {"Vzz_1e21_V_per_m2": 3.69, "asymmetry": 0.1}, "C11": {"Vzz_1e21_V_per_m2": -3.19, "asymmetry": 0.45}, "C12": {"Vzz_1e21_V_per_m2": 1.41, "asymmetry": 0.33}, "C13": {"Vzz_1e21_V_per_m2": 3.6, "asymmetry": 0.37}, "C14": {"Vzz_1e21_V_per_m2": 4.41, "asymmetry": 0.19}, "C15": {"Vzz_1e21_V_per_m2": 3.3, "asymmetry": 0.6}, "H1": {"Vzz_1e21_V_per_m2": 2.86, "asymmetry": 0.07, "isotope": "2H", "quadrupole_coupling_size_MHz": 0.197, "highest_NQR_line_MHz": 0.151}, "H2": {"Vzz_1e21_V_per_m2": 2.87, "asymmetry": 0.07, "isotope": "2H", "quadrupole_coupling_size_MHz": 0.198, "highest_NQR_line_MHz": 0.152}, "H3": {"Vzz_1e21_V_per_m2": 2.89, "asymmetry": 0.05, "isotope": "2H", "quadrupole_coupling_size_MHz": 0.2, "highest_NQR_line_MHz": 0.152}, "H4": {"Vzz_1e21_V_per_m2": 2.84, "asymmetry": 0.08, "isotope": "2H", "quadrupole_coupling_size_MHz": 0.196, "highest_NQR_line_MHz": 0.151}, "H5": {"Vzz_1e21_V_per_m2": 2.85, "asymmetry": 0.06, "isotope": "2H", "quadrupole_coupling_size_MHz": 0.197, "highest_NQR_line_MHz": 0.151}, "H6": {"Vzz_1e21_V_per_m2": 2.8, "asymmetry": 0.09, "isotope": "2H", "quadrupole_coupling_size_MHz": 0.193, "highest_NQR_line_MHz": 0.15}, "H7": {"Vzz_1e21_V_per_m2": 2.86, "asymmetry": 0.05, "isotope": "2H", "quadrupole_coupling_size_MHz": 0.198, "highest_NQR_line_MHz": 0.151}, "H8": {"Vzz_1e21_V_per_m2": 2.9, "asymmetry": 0.04, "isotope": "2H", "quadrupole_coupling_size_MHz": 0.2, "highest_NQR_line_MHz": 0.152}, "H9": {"Vzz_1e21_V_per_m2": 2.61, "asymmetry": 0.07, "isotope": "2H", "quadrupole_coupling_size_MHz": 0.18, "highest_NQR_line_MHz": 0.138}, "H10": {"Vzz_1e21_V_per_m2": 2.61, "asymmetry": 0.06, "isotope": "2H", "quadrupole_coupling_size_MHz": 0.18, "highest_NQR_line_MHz": 0.138}, "O1": {"Vzz_1e21_V_per_m2": -17.6, "asymmetry": 0.33, "isotope": "17O", "quadrupole_coupling_size_MHz": 10.9, "highest_NQR_line_MHz": 3.19}, "O2": {"Vzz_1e21_V_per_m2": -15.2, "asymmetry": 0.03, "isotope": "17O", "quadrupole_coupling_size_MHz": 9.42, "highest_NQR_line_MHz": 2.82}, "N": {"Vzz_1e21_V_per_m2": -7.63, "asymmetry": 0.15, "isotope": "14N", "quadrupole_coupling_size_MHz": 3.77, "highest_NQR_line_MHz": 2.97}, "Cl": {"Vzz_1e21_V_per_m2": 34.1, "asymmetry": 0.19, "Vzz_axis": "towards a neighbouring C", "isotope": "35Cl", "quadrupole_coupling_size_MHz": 67.4, "highest_NQR_line_MHz": 33.9}}}, "structure": {"cell": {"a": 7.033, "b": 7.362, "c": 11.754, "alpha": 80.87, "beta": 85.05, "gamma": 80.78}, "sites": [["C", "2i", 0.0191, 0.1396, 0.112], ["C", "2i", 0.0559, 0.4361, 0.1618], ["C", "2i", 0.1336, 0.2531, 0.1503], ["C", "2i", 0.1332, 0.4948, 0.8654], ["C", "2i", 0.1699, 0.7916, 0.915], ["C", "2i", 0.2197, 0.0671, 0.5541], ["C", "2i", 0.227, 0.8814, 0.604], ["C", "2i", 0.2463, 0.6083, 0.9039], ["C", "2i", 0.2608, 0.1254, 0.4368], ["C", "2i", 0.2799, 0.7442, 0.534], ["C", "2i", 0.3136, 0.9856, 0.3696], ["C", "2i", 0.3243, 0.7968, 0.4173], ["C", "2i", 0.342, 0.1811, 0.1732], ["C", "2i", 0.384, 0.6885, 0.3244], ["C", "2i", 0.4095, 0.8345, 0.2147], ["H", "2i", 0.0779, -0.0033, 0.1029], ["H", "2i", 0.1462, 0.5251, 0.1896], ["H", "2i", 0.1925, 0.3513, 0.8592], ["H", "2i", 0.1923, 0.8462, 0.6954], ["H", "2i", 0.2572, 0.8805, 0.9455], ["H", "2i", 0.2548, 0.2715, 0.4026], ["H", "2i", 0.2873, 0.5987, 0.5699], ["H", "2i", 0.3928, 0.5521, 0.9255], ["H", "2i", 0.4068, 0.2821, 0.2098], ["H", "2i", 0.4236, 0.1542, 0.0927], ["O", "2i", 0.4076, 0.5219, 0.3231], ["O", "2i", 0.4556, 0.8025, 0.1172], ["N", "2i", 0.3645, 0.0051, 0.2508], ["Cl", "2i", 0.1572, 0.237, 0.6432]], "relaxed_in": "r²SCAN+rVV10", "starting_structure": "a measured one from the Crystallography Open Database"}, "ground_state": {"method": "r²SCAN+rVV10", "program": "dft", "energy_above_hull_meV_per_atom": 270, "magnetic_order": "none"}, "notes_on_the_results": {"notes": ["By Löwdin's projections, Cl's p orbital along the axis of Vzz holds 1.27 electrons, and the two across it 1.93 each on average. These counts move charge from anions to cations, so they compare only between sites with like neighbours, and to about 0.03 electron. In our tests such counts followed large changes of a gradient, but not always those of about 10%.", "The remaining notes are on the crystal's structure and ground state.", "Its volume ends 7% smaller than in the measured structure from which it began. The calculation leaves out thermal and zero-point expansion.", "In our tests on crystals of molecules, so narrow a gap in r²SCAN+rVV10 was typically 25 to 40% narrower than HSE06's, which may itself be too narrow."]}, "run_times": {"this_property": ["r²SCAN+rVV10 single point with electric field gradients (58 atoms, 80 k-points): 23 s on 16 vCPUs (AMD EPYC).", "r²SCAN+rVV10 single point (58 atoms, 80 k-points): 39 s on 16 vCPUs (AMD EPYC).", "Together these used 17 vCPU-minutes."]}}